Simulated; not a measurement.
{"formula": "Ba3ZnTiWO9", "space_group": "P6_3mc", "property": "surface energy and band edges", "of": {"face": "(0 0 0 1)", "terminations": ["half a plane of Zn, with BaO3 at 1.32 Å beneath it as cut", "half a plane of Zn, with 3 O at 1.12 Å beneath it as cut"]}, "method": {"name": "r²SCAN on a slab, with HSE06 for the band edges that are marked so", "program": "dft", "known_error": "We haven't tested such a face's values against measurement."}, "notes": ["The cut leaves half of one plane on each side, and a face that ends in a whole plane can have very different values.", "The cut breaks 20.5 Ba–O (2.98 to 3.08 Å) and 10.3 Zn–O (2.06 to 2.18 Å) bonds per nm², for the two new faces together.", "The slab's two sides differ, so its energy and stress are their means, and any pair of numbers is in the order of the terminations.", "The slab is bare and stoichiometric. A learned potential (PET-OMat) chose its cut and starting positions, from which r²SCAN relaxed it, with its middle held. A reconstruction may have been missed.", "The values leave out spin–orbit coupling.", "The remaining notes are on the crystal's structure and ground state.", "In a wide-gap oxide of Ti, V, Nb, Ta, Mo or W, the gap in r²SCAN is typically 0 to 15% below the measured edge of absorption, by our tests."], "caution": "Some of these results are doubtful; see the notes after them.", "structure": {"cell": {"a": 5.81, "c": 14.192}, "sites": [["Ba", "2a", 0, 0, 0], ["Ba", "2b", "1/3", "2/3", 0.1476], ["Ba", "2b", "1/3", "2/3", 0.8382], ["Zn", "2a", 0, 0, 0.2413], ["Ti", "2b", "1/3", "2/3", 0.6022], ["W", "2b", "1/3", "2/3", 0.4017], ["O", "6c", 0.1717, 0.8283, 0.662], ["O", "6c", 0.1741, 0.8259, 0.3329], ["O", "6c", 0.4823, 0.5177, 0.4925]], "relaxed_in": "r²SCAN", "starting_structure": "a calculated one from the Materials Project", "slab": {"atoms": 120, "thickness_A": 28.4, "surface_cell": {"a": 5.81, "b": 10.06, "gamma": 90.0}}}, "values": {"mean_surface_energy_J_per_m2": 1.07, "ionisation_energy_eV": null, "electron_affinity_eV": null, "mean_tensile_surface_stress_averaged_over_directions_N_per_m": -1.0, "outer_atoms_move_out_from_slab_middle_A": [{"Zn": -0.56}, {"Zn": -0.45}]}, "ground_state": {"method": "r²SCAN", "program": "dft", "energy_above_hull_meV_per_atom": 9, "magnetic_order": "none"}, "notes_on_the_results": {"notes": ["Once relaxed, the slab seems to have an electric field inside, which tilts its levels from one face to the other. So its levels are unreliable, and aren't given as values.", "The slab has a gap of at most 0.2 eV, because its faces have states of their own or charge passes between them. Moments or a larger reconstruction could widen the gap and lower the energy.", "The surface stress isn't converged with thickness: a thinner slab gives -1.3 N/m."]}, "run_times": {"this_property": ["The learned potential PET-OMat, first guess at the structure, which DFT may not use (30 atoms): 14 s on 4 vCPUs (AMD EPYC).", "The learned potential PET-OMat, screening and relaxations of candidate slabs, 4 runs: from 2.2 min (at most 128 atoms, 1 face) to 11 min (at most 200 atoms, 5 faces) on 16 vCPUs, summing to 21 min.", "r²SCAN relaxation in a fixed cell, 7 runs (cell with vacuum): from 44 s (60 atoms, 6 k-points, 7 steps) to 14 min (120 atoms, 28 k-points, 6 steps) on 16 vCPUs (Intel Xeon), summing to 34 min.", "r²SCAN single point, 13 runs: from 39 s (60 atoms, 16 k-points) to 16 min (120 atoms, 60 k-points, cell with vacuum) on 16 vCPUs (Intel Xeon), summing to 45 min.", "r²SCAN single point, 2 runs (30 atoms): 49 s (36 k-points) and 58 s (40 k-points) on 4 vCPUs (Intel Xeon).", "r²SCAN single point with band energies, 3 runs (cell with vacuum): from 6.7 min (120 atoms, 8 k-points, bands at 18 k-points) to 22 min (120 atoms, 60 k-points, bands at 18 k-points) on 16 vCPUs (Intel Xeon), summing to 41 min.", "r²SCAN single point with band energies (30 atoms, 32 k-points, bands at 1 k-point): 28 s on 4 vCPUs (Intel Xeon).", "HSE06 single point, 4 runs: from 83 s (30 atoms, 32 k-points) to 4.2 min (120 atoms, 2 k-points, cell with vacuum) on 16 vCPUs (Intel Xeon), summing to 13 min.", "Together these used 41 vCPU-hours.", "These runs were for 3 cuts of its faces together."]}}